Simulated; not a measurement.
{"formula": "ThReB4", "space_group": "Cmmm", "property": "Seebeck coefficient against doping and temperature", "of": {"carriers": "electrons"}, "method": {"name": "Boltzmann equation at a constant relaxation time, on r²SCAN's bands with spin–orbit coupling", "program": "The DFT code and BoltzTraP2 26.3.1", "known_error": "In our tests on six undoped semimetals at 300 K, it had the wrong sign in four, and missed the measured coefficients by 9 to 177 μV/K. In later tests with the DFT code on ScAs and WSi₂, whose bands overlap by over 1 eV, it had the right signs, and missed their small coefficients by up to 7 μV/K. Our only test on a doped crystal whose bands overlap by over 0.1 eV in r²SCAN was Cu₃SbSe₄, which is really a semiconductor, and there it missed measured coefficients by up to 340 μV/K."}, "notes": ["Each mass is that of one parabolic band with as many electrons and the same conductivity or Seebeck coefficient. Those are of the electrons alone, and count the undoped crystal's own among them.", "The values without an axis are for grains of all orientations side by side.", "While one sign of carrier conducts, the coefficient depends on how the relaxation time changes with energy, and not on its length. The second set of values has scattering in proportion to the density of states, which in doped crystals missed measurements by more, nearly always falling short, and sometimes had the wrong sign. Among undoped semimetals it had the measured sign in CoSi, NbP, NbAs, TaAs and ScAs, but on r²SCAN's bands not in Fe₂VAl.", "Doping only moves the Fermi level in the static crystal's bands, which is crude at 10²¹ per cm³. Phonon drag and polarons are left out, and whether the crystal can be so doped or so heated isn't calculated."], "caution": "Some of these results are doubtful; see the notes after them.", "values": {"net_doping_per_cm3": [1e+18, 1e+19, 1e+20, 1e+21], "seebeck_coefficient_microvolt_per_K": {"300 K": [-7, -7, -7, -4], "600 K": [-10, -10, -10, -7], "900 K": [-13, -13, -13, -11]}, "seebeck_coefficient_with_scattering_by_density_of_states_microvolt_per_K": {"300 K": [-12, -12, -12, -11], "600 K": [-19, -19, -19, -16], "900 K": [-22, -22, -22, -20]}, "seebeck_coefficient_by_axis_microvolt_per_K": {"a": {"300 K": [-10, -10, -9, -6], "600 K": [-17, -17, -16, -11], "900 K": [-21, -21, -21, -16]}, "b": {"300 K": [2, 2, 2, 3], "600 K": [5, 5, 5, 5], "900 K": [5, 5, 5, 4]}, "c": {"300 K": [-9, -9, -9, -7], "600 K": [-12, -12, -12, -11], "900 K": [-15, -15, -15, -13]}}, "conductivity_over_relaxation_time_1e18_per_ohm_m_s": {"300 K": [170, 170, 170, 180], "600 K": [170, 170, 170, 170], "900 K": [170, 170, 170, 170]}, "conductivity_over_relaxation_time_by_axis_1e18_per_ohm_m_s": {"a": {"300 K": [230, 230, 230, 240], "600 K": [220, 220, 220, 230], "900 K": [220, 220, 220, 230]}, "b": {"300 K": [120, 120, 120, 120], "600 K": [120, 120, 120, 120], "900 K": [120, 120, 120, 120]}, "c": {"300 K": [160, 160, 160, 170], "600 K": [160, 160, 170, 170], "900 K": [160, 160, 170, 170]}}, "undoped_seebeck_coefficient_microvolt_per_K": {"300 K": -7, "600 K": -10, "900 K": -13}, "undoped_seebeck_coefficient_with_scattering_by_density_of_states_microvolt_per_K": {"300 K": -12, "600 K": -19, "900 K": -22}, "undoped_seebeck_coefficient_by_axis_microvolt_per_K": {"a": {"300 K": -10, "600 K": -17, "900 K": -21}, "b": {"300 K": 2, "600 K": 5, "900 K": 5}, "c": {"300 K": -9, "600 K": -12, "900 K": -15}}, "undoped_conductivity_over_relaxation_time_1e18_per_ohm_m_s": {"300 K": 170, "600 K": 170, "900 K": 170}, "undoped_conductivity_over_relaxation_time_by_axis_1e18_per_ohm_m_s": {"a": {"300 K": 230, "600 K": 220, "900 K": 220}, "b": {"300 K": 120, "600 K": 120, "900 K": 120}, "c": {"300 K": 160, "600 K": 160, "900 K": 160}}, "undoped_carriers_of_each_sign_per_cm3": {"300 K": 1.8e+21, "600 K": 1.9e+21, "900 K": 2e+21}, "fermi_level_above_the_conduction_band_bottom_eV": {"300 K": [0.31, 0.31, 0.32, 0.37], "600 K": [0.32, 0.32, 0.32, 0.37], "900 K": [0.32, 0.32, 0.32, 0.37]}, "conductivity_mass_in_electron_masses": {"300 K": [0.53, 0.53, 0.54, 0.58], "600 K": [0.56, 0.56, 0.57, 0.61], "900 K": [0.61, 0.61, 0.61, 0.66]}, "seebeck_mass_in_electron_masses": {"300 K": [1.4, 1.4, 1.3, 1.1], "600 K": [1.3, 1.3, 1.3, 1.1], "900 K": [1.2, 1.2, 1.2, 1.1]}, "highest_power_factor_over_relaxation_time_1e10_W_per_m_K2_s": {"300 K": 0.77, "600 K": 1.8, "900 K": 2.8}, "doping_at_that_power_factor_per_cm3": {"300 K": 1e+17, "600 K": 1e+17, "900 K": 1e+17}, "seebeck_coefficient_at_that_power_factor_microvolt_per_K": {"300 K": -7, "600 K": -10, "900 K": -13}, "overlap_of_these_bands_eV": 0.87}, "structure": {"cell": {"a": 7.479, "b": 9.57, "c": 3.739}, "sites": [["Th", "4i", 0, 0.1985, 0], ["Re", "4g", 0.3182, 0, 0], ["B", "4h", 0.1307, 0, 0.5], ["B", "4j", 0, 0.411, 0.5], ["B", "8q", 0.2186, 0.345, 0.5]], "relaxed_in": "r²SCAN", "starting_structure": "a calculated one from the Materials Project"}, "ground_state": {"method": "r²SCAN", "program": "dft", "energy_above_hull_meV_per_atom": 0, "magnetic_order": "none"}, "notes_on_the_results": {"notes": ["The undoped crystal's own electrons and holes change the coefficient by 10 μV/K or more up to 10²¹ per cm³ at 300 K, up to 10²¹ at 600 K and up to 10²¹ at 900 K, and the second set's often at heavier doping and lower temperature too. Those values hang on the overlap, and on giving electrons and holes the same relaxation time. r²SCAN can close a real gap. HSE06 gives these bands no gap.", "The bands have an overlap of 0.87 eV, against an overlap of 0.87 eV without spin–orbit coupling. A narrow gap or an overlap can change much with the method, and these results with it. r²SCAN puts empty f bands too low and filled ones too high, so these results would be unreliable if the narrow f bands of Th lay near a band edge, which this calculation doesn't tell.", "Within 0.3 eV of their bottom, the conduction bands have minima at a point near k = (0, 0.6, 0) (2 valleys), at a point near k = (0.6, 0, 0) (2 valleys, 0.01 eV higher), at a point near k = (0, 0.6, 0.22) (4 valleys, 0.09 eV higher) and at the zone-boundary point k = (0, 0, 0.5) (one valley, 0.23 eV higher). Here k is in the reciprocal axes of the conventional cell. Valleys with a barrier of under 15 meV between them count as one.", "BoltzTraP2 interpolated the bands from 834 k-points that symmetry leaves distinct, and misses further points in and around the overlap by about 3 meV.", "If the real crystal has a gap, even HSE06 may leave it too narrow or closed, since the structure was relaxed without one, which can move the bonds that set it.", "The undoped values hang on the overlap, and the coefficient above all on the assumption that electrons and holes have the same relaxation time.", "The highest power factor is sought among the dopings of 10¹⁷ to 10²¹ per cm³ that give the coefficient the carriers' own sign, and leave the Fermi level within 0.5 eV of the overlap. At 300, 600 and 900 K it is still rising at one of those limits. At 300, 600 and 900 K its coefficient is under 100 μV/K in size, so the carriers' own conduction of heat would leave a poor thermoelectric."]}, "run_times": {"this_property": ["r²SCAN+SOC single point with band energies, 4 runs (12 atoms, 384 k-points): from 11 s (bands at 60 k-points) to 35 s (bands at 281 k-points) on 16 vCPUs (AMD EPYC), summing to 1.7 min.", "BoltzTraP2, band interpolation and Boltzmann transport (12 atoms, 8 bands, 834 irreducible k-points): 29 s on 4 vCPUs (Intel Xeon).", "BoltzTraP2, band interpolation and search for valleys (12 atoms, 8 bands, 834 irreducible k-points): 24 s on 4 vCPUs (Intel Xeon).", "Together these used 30 vCPU-minutes."]}}